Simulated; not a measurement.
{"formula": "SrCrO4", "space_group": "P2_1/c", "property": "a calculation that gave no result", "of": "the paramagnet's gap, local moments and mass enhancement, from its d electrons' repulsion", "method": {"name": "DFT+DMFT, starting from the crystal as relaxed in r²SCAN", "program": "Quantum ESPRESSO 7.5", "settings": {"double_counting": "following", "bands": "pbesol", "kelvin": 600, "anion_u": true}, "in_general": "Dynamical mean-field theory solves open d shells' density–density repulsion by quantum Monte Carlo, without magnetic order, spin–orbit coupling or correlations between atoms. It starts from DFT, with a fixed U lowering anions' p levels. U is from linear response (±0.5 eV), and J 70% of the atom's. Gaps are mostly within 1 eV of measurement (Fe₂O₃'s is nearly doubled), γ within about threefold. Some Mott insulators stay metallic. This calculation starts from PBEsol's bands. In our tests its gaps on r²SCAN's and PBEsol's bands differed by up to about 0.8 eV, either way. On r²SCAN's its γ was lower in 9 of 10 metals, typically by 15%, and so further below measurement in 8. On r²SCAN's bands over a third of the high-spin oxides of Mn, Fe and Co didn't settle, and so got no values. On PBEsol's, the fluoride MnF₂'s gap is 2 to 4 eV too narrow. Quantum ESPRESSO gives the bands and U. TRIQS gives the orbitals and lattice sums, and w2dynamics the Monte Carlo, which TRIQS repeats. Our own scripts run the loop, fit the self-energy, and derive gaps, masses and γ."}, "notes": ["Its times may leave out other runs that it had begun."], "structure": {"cell": {"a": 6.734, "b": 7.392, "c": 8.595, "beta": 126.57}, "sites": [["Sr", "4e", 0.1709, 0.1578, 0.2731], ["Cr", "4e", 0.3119, 0.6652, 0.1971], ["O", "4e", 0.1199, 0.6618, 0.6197], ["O", "4e", 0.2003, 0.5046, 0.2568], ["O", "4e", 0.33, 0.6019, 0.0238], ["O", "4e", 0.4071, 0.2202, 0.1217]], "relaxed_in": "r²SCAN", "starting_structure": "a measured one from the Crystallography Open Database"}, "notes_on_the_results": {"notes": ["In PBEsol without spin, the d shell of Cr has under 0.25 states in the nearest 1.5 eV of the filled bands or of the empty ones. That is this method's cut-off, so it finds no open shell to correlate."]}, "run_times": {"this_calculation": ["Quantum ESPRESSO, PBEsol ground state with its orbital projections (24 atoms): 38 s on 16 vCPUs (AMD EPYC)."]}}